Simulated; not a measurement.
{"material": "amorphous La₀.₉Ca₀.₁O₁.₄₅ on Si", "family": "amorphous insulators on silicon, germanium and other cubic channels", "design": {"channel": "Si", "host": "La", "guest": "Ca", "share": 0.1, "nitrogen": 0}, "what": "one cell of amorphous La₀.₉Ca₀.₁O₁.₄₅", "formula": "Ca4La34O55", "method": "Quenched from the melt with the learned potential PET-MAD, which also gave the vibrations, and relaxed with its cell in r²SCAN (our DFT code). The gap with vibrations is from one snapshot, so its difference from the gap at rest is noisy. A gap is at Γ. It passes over one filled level for every 20 anions, and up to as many empty ones that are spread over fewer than ten atoms. The optical permittivity is from r²SCAN in VASP.", "check_against_measurements": {"summary": "This method failed its check, against internal photoemission from one group on 12 channels and photoemission from seven groups on silicon. Between channels, a change in the insulator's conduction edge over the channel's valence edge was 0.68 eV off (root mean square), where 0.5 was allowed and predicting no change gives 0.70. A change of insulator was 0.69 eV off for electrons, against 0.64, and 0.87 for holes, against 0.92. Without silica, both were about twice as far off as predicting no change. Against internal photoemission, the conduction edges of insulators other than silica lay 0.5 eV too low on silicon, on average, and 0.5 eV too high on germanium. Barriers for holes were 0.7 eV too high on average, and Al₂O₃'s and HfO₂'s on silicon 0.9 to 2.3 eV too high. Nine of the alloy channels weren't compared, SiGe among them. The channel's gap, which the barrier for electrons subtracts, is unchecked, as are the density, the permittivity and the bonds.", "properties": {}}, "caveats": ["By our own rule, a cell is partly crystallised if its cations' strongest Bragg peak is over half a perfect crystal's. Glassy ones have 0.15 to 0.4 of it, and some lie between.", "The hybrid's gaps of these glasses can miss those of real films by about 2 eV either way. Silica's is 9.9 eV against a measured 8.9 (Afanas'ev and Stesmans, 2000)."], "quench_ps": 13.8, "partly_crystallised": false, "density_g_cm3": 5.73, "optical_permittivity_zz": 4.088, "gap_ev": {"r2scan": 3.553, "hse06": 4.509, "dielectric_dependent_pbe0": 5.197, "dielectric_dependent_pbe0_with_vibrations": 4.942}, "cations": {"Ca": {"anions_around": 5.0, "median_bond_angstrom": 2.344}, "La": {"anions_around": 6.029, "median_bond_angstrom": 2.433}}, "largest_force_left_ev_angstrom": 0.053, "structure_from_learned_potential": {"lattice_angstrom": [[11.811, 0.0, 0.0], [0.0, 11.811, 0.0], [0.0, 0.0, 11.811]], "sites_fractional": [["O", 0.3981, 0.6714, 0.5504], ["O", 0.4294, 0.1831, 0.6842], ["La", 0.9955, 0.4445, 0.2555], ["La", 0.9372, 0.926, 0.0198], ["O", 0.0376, 0.1079, 0.375], ["La", 0.4827, 0.2933, 0.5106], ["La", 0.7839, 0.3236, 0.482], ["La", 0.1116, 0.9346, 0.2874], ["O", 0.421, 0.4062, 0.8345], ["O", 0.5112, 0.4751, 0.6119], ["O", 0.9929, 0.5264, 0.8112], ["O", 0.9975, 0.8107, 0.1726], ["O", 0.4155, 0.6751, 0.834], ["La", 0.0688, 0.4087, 0.9714], ["La", 0.6076, 0.0925, 0.732], ["O", 0.2586, 0.9513, 0.4265], ["O", 0.4946, 0.8762, 0.0777], ["O", 0.0741, 0.2323, 0.8835], ["O", 0.2192, 0.3823, 0.659], ["La", 0.0265, 0.4392, 0.6349], ["La", 0.1366, 0.6812, 0.1184], ["O", 0.5133, 0.1451, 0.1261], ["O", 0.7916, 0.1085, 0.4059], ["La", 0.2767, 0.2543, 0.7929], ["O", 0.8239, 0.346, 0.2794], ["O", 0.0384, 0.2942, 0.1476], ["O", 0.0331, 0.0473, 0.1401], ["La", 0.8235, 0.7211, 0.1944], ["O", 0.0837, 0.429, 0.4317], ["O", 0.1864, 0.5716, 0.9408], ["Ca", 0.49, 0.2696, 0.9907], ["O", 0.3227, 0.3756, 0.4208], ["O", 0.9958, 0.8427, 0.6753], ["O", 0.489, 0.1065, 0.4444], ["O", 0.6039, 0.4017, 0.3883], ["La", 0.6412, 0.9691, 0.4617], ["La", 0.4044, 0.7733, 0.245], ["O", 0.177, 0.1255, 0.635], ["O", 0.758, 0.8594, 0.0787], ["O", 0.9558, 0.5758, 0.1113], ["La", 0.5375, 0.7646, 0.7043], ["La", 0.1597, 0.2426, 0.4578], ["O", 0.9152, 0.0192, 0.839], ["O", 0.2382, 0.8822, 0.6957], ["La", 0.3394, 0.542, 0.6883], ["La", 0.8483, 0.2066, 0.9005], ["La", 0.378, 0.5423, 0.9802], ["O", 0.642, 0.2298, 0.8738], ["O", 0.8111, 0.1057, 0.058], ["La", 0.1843, 0.1548, 0.0793], ["Ca", 0.5941, 0.3833, 0.7555], ["La", 0.0905, 0.7052, 0.8111], ["O", 0.6302, 0.9263, 0.8528], ["La", 0.6668, 0.455, 0.2061], ["La", 0.4161, 0.0552, 0.2615], ["La", 0.3451, 0.3767, 0.2187], ["O", 0.2826, 0.3272, 0.0228], ["O", 0.3286, 0.7091, 0.0773], ["La", 0.111, 0.0117, 0.7891], ["O", 0.206, 0.7334, 0.3156], ["La", 0.827, 0.5756, 0.9208], ["La", 0.3328, 0.89, 0.9711], ["La", 0.1478, 0.8065, 0.5381], ["La", 0.5613, 0.5919, 0.4582], ["Ca", 0.6186, 0.7658, 0.9836], ["La", 0.8092, 0.8597, 0.7639], ["La", 0.9305, 0.0536, 0.534], ["O", 0.6991, 0.612, 0.0812], ["O", 0.6563, 0.2637, 0.618], ["O", 0.5395, 0.8904, 0.3237], ["O", 0.1908, 0.5048, 0.2155], ["La", 0.3461, 0.0182, 0.5851], ["O", 0.2712, 0.959, 0.1529], ["O", 0.2702, 0.1995, 0.2629], ["La", 0.244, 0.5616, 0.4107], ["O", 0.9564, 0.254, 0.5638], ["O", 0.6818, 0.7551, 0.5554], ["O", 0.9183, 0.7497, 0.8984], ["O", 0.6909, 0.6853, 0.8136], ["Ca", 0.6364, 0.0133, 0.0509], ["O", 0.5054, 0.4218, 0.102], ["O", 0.7626, 0.0037, 0.6302], ["O", 0.8492, 0.502, 0.5629], ["O", 0.2708, 0.0751, 0.9035], ["La", 0.8521, 0.6869, 0.5051], ["O", 0.5212, 0.9403, 0.6248], ["O", 0.7533, 0.6148, 0.346], ["La", 0.8934, 0.1603, 0.2305], ["O", 0.4331, 0.5857, 0.309], ["O", 0.9708, 0.8452, 0.4362], ["O", 0.133, 0.8542, 0.9396], ["O", 0.8628, 0.385, 0.9628], ["O", 0.1438, 0.6195, 0.6071]]}, "structure_after_r2scan": {"lattice_angstrom": [[11.884, 0.353, 0.442], [0.353, 11.714, 0.463], [0.442, 0.463, 12.042]], "sites_fractional": [["O", 0.3804, 0.6011, 0.4766], ["O", 0.4262, 0.1757, 0.6687], ["La", 0.9808, 0.434, 0.2561], ["La", 0.9275, 0.9246, 0.0369], ["O", 0.0167, 0.1087, 0.3635], ["La", 0.4713, 0.2948, 0.4962], ["La", 0.7931, 0.3455, 0.4919], ["La", 0.0953, 0.9224, 0.2896], ["O", 0.4253, 0.418, 0.8164], ["O", 0.5394, 0.5765, 0.6529], ["O", 0.0217, 0.5405, 0.809], ["O", 0.9777, 0.7975, 0.1935], ["O", 0.4669, 0.7339, 0.8898], ["La", 0.0783, 0.4146, 0.9661], ["La", 0.6029, 0.1022, 0.7272], ["O", 0.2315, 0.9707, 0.4362], ["O", 0.4869, 0.8859, 0.1057], ["O", 0.0823, 0.2697, 0.8254], ["O", 0.241, 0.409, 0.6377], ["La", 0.0265, 0.4073, 0.6582], ["La", 0.1351, 0.6788, 0.126], ["O", 0.4893, 0.1523, 0.123], ["O", 0.778, 0.0732, 0.3909], ["La", 0.2894, 0.267, 0.7824], ["O", 0.8086, 0.3433, 0.2778], ["O", 0.0362, 0.293, 0.1344], ["O", 0.0205, 0.0396, 0.1394], ["La", 0.8096, 0.6972, 0.1976], ["O", 0.0557, 0.3928, 0.4384], ["O", 0.2021, 0.5794, 0.9486], ["Ca", 0.4838, 0.2817, 0.9801], ["O", 0.3151, 0.3481, 0.3892], ["O", 0.0336, 0.8968, 0.6892], ["O", 0.4684, 0.1109, 0.4365], ["O", 0.6016, 0.42, 0.4023], ["La", 0.6375, 0.9511, 0.4613], ["La", 0.4053, 0.7501, 0.2601], ["O", 0.1967, 0.1374, 0.623], ["O", 0.7478, 0.8584, 0.0987], ["O", 0.9657, 0.5673, 0.1004], ["La", 0.5718, 0.7579, 0.7163], ["La", 0.1536, 0.2072, 0.4358], ["O", 0.9177, 0.0404, 0.859], ["O", 0.2662, 0.7531, 0.6874], ["La", 0.343, 0.5647, 0.669], ["La", 0.8264, 0.219, 0.9029], ["La", 0.3925, 0.5646, 0.9663], ["O", 0.636, 0.2459, 0.8605], ["O", 0.7925, 0.1127, 0.0663], ["La", 0.177, 0.1399, 0.0769], ["Ca", 0.6096, 0.4082, 0.7379], ["La", 0.1066, 0.7225, 0.8259], ["O", 0.6493, 0.9581, 0.8747], ["La", 0.6414, 0.4565, 0.2036], ["La", 0.4037, 0.0369, 0.26], ["La", 0.318, 0.3527, 0.1947], ["O", 0.2755, 0.3101, 0.0018], ["O", 0.3337, 0.6966, 0.0969], ["La", 0.0986, 0.0585, 0.7797], ["O", 0.2009, 0.7285, 0.325], ["La", 0.8429, 0.5834, 0.9174], ["La", 0.3368, 0.8854, 0.9849], ["La", 0.1509, 0.8005, 0.5356], ["La", 0.584, 0.6124, 0.4546], ["Ca", 0.6183, 0.7748, 0.9976], ["La", 0.8252, 0.8871, 0.7848], ["La", 0.9145, 0.0394, 0.5263], ["O", 0.7112, 0.6021, 0.0696], ["O", 0.6398, 0.2821, 0.6074], ["O", 0.4957, 0.8719, 0.3701], ["O", 0.1778, 0.4958, 0.2252], ["La", 0.3543, 0.0125, 0.5748], ["O", 0.2593, 0.9554, 0.1606], ["O", 0.2486, 0.1787, 0.2496], ["La", 0.2079, 0.5275, 0.4187], ["O", 0.9331, 0.2272, 0.5895], ["O", 0.6924, 0.7567, 0.5284], ["O", 0.9263, 0.7658, 0.9105], ["O", 0.7241, 0.7146, 0.8145], ["Ca", 0.6296, 0.0202, 0.0563], ["O", 0.4872, 0.4276, 0.095], ["O", 0.7479, 0.9948, 0.6314], ["O", 0.8367, 0.4799, 0.6138], ["O", 0.2583, 0.0716, 0.8914], ["La", 0.8805, 0.6643, 0.5161], ["O", 0.5214, 0.9388, 0.6381], ["O", 0.8277, 0.5775, 0.3667], ["La", 0.8736, 0.1598, 0.2287], ["O", 0.575, 0.6337, 0.2635], ["O", 0.9747, 0.848, 0.4622], ["O", 0.1436, 0.8393, 0.9666], ["O", 0.8708, 0.3874, 0.9472], ["O", 0.0768, 0.6138, 0.5569]]}, "run_times": ["r²SCAN and HSE06 on the channel's crystal in our DFT code (8 atoms): 26 s on 16 vCPUs (Intel Xeon).", "melt, quench and vibrations of the glass with PET-MAD, 6 runs (93 atoms): 1,670 to 1,795 s each on 4 vCPUs (AMD EPYC).", "r²SCAN relaxation of the glass in our DFT code, 6 runs (93 atoms): 299 to 1,258 s each on 16 vCPUs (AMD EPYC, Intel Xeon).", "levels of the glass in our DFT code, once with HSE06 and twice with dielectric-dependent PBE0, 6 runs (93 atoms): 325 to 815 s each on 16 vCPUs (AMD EPYC, Intel Xeon).", "melt and quench of the insulator on the channel with PET-MAD, 10 runs (202 atoms): 505 to 1,480 s each on 16 vCPUs (AMD EPYC, Intel Xeon).", "r²SCAN relaxation of the stack in our DFT code, 10 runs (202 atoms): 169 to 538 s each on 16 vCPUs (AMD EPYC, Intel Xeon)."]}